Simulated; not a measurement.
{"formula": "BaPtGe", "space_group": "P2_13", "property": "orbital make-up of the electronic states", "method": {"name": "r²SCAN, with Löwdin's projections of the states", "program": "our DFT code", "known_error": "In our tests on 61 crystals, our DFT code and VASP agreed within 0.05 eV on a centre and 1 point on a share nine times in ten, but another choice of orbitals often changes a share by 10 to 60% of itself, and typically moves a centre by 0.1 eV, or by 0.3 for an early metal's d and 0.7 for a metal's p."}, "notes": ["Our DFT code projects the states on free atoms' orbitals, made orthogonal by Löwdin's method, and our own script averages over energy, so counts and shares are approximate.", "A shell's centre is the mean energy of the middle 80% of its filled states, over all its element's atoms, and its marks are the means around their 10% and 90% points. Its count includes its share of the bonds, so a formally empty shell has one too.", "Energies are from the Fermi level, and states are counted down to −12 eV, or −17 for Ba 5p, Ge 4s and Ge 4p. A shell may have gaps between its marks, so its centre is a mean and needn't be a level. Weight in a distant band can pull a mark far out, and the centre too.", "Densities of states are of both spins, and are converged to about 5%, except beside narrow peaks and in dips. Those at the Fermi level are averaged over about 0.1 eV, so beside a steep edge they take in its tail.", "The rest of the states lies in shells that aren't named, such as most elements' outer s, or in no orbital, as between the atoms. Most metals' empty p shells aren't projected on, so their neighbours' counts and shares take in part of that weight.", "The empty d shell of Ba is projected on for the shares, and not for the counts.", "The d shell of Ba is wide enough to take in part of the neighbours' states, so its weight at the Fermi level can be too high.", "These states are calculated without spin–orbit coupling, which would split Ba 5p and Pt 5d."], "values": {"filled_shells": {"Ba 5p": {"electrons_per_atom": 6.0, "centre_eV": -13.74, "lower_mark_eV": -14.0, "upper_mark_eV": -13.2}, "Pt 5d": {"electrons_per_atom": 9.1, "centre_eV": -3.38, "lower_mark_eV": -4.7, "upper_mark_eV": -2.2}, "Ge 4s": {"electrons_per_atom": 1.6, "centre_eV": -8.61, "lower_mark_eV": -9.6, "upper_mark_eV": -3.0}, "Ge 4p": {"electrons_per_atom": 3.3, "centre_eV": -2.76, "lower_mark_eV": -5.2, "upper_mark_eV": -0.5}}, "states_at_the_fermi_level_per_eV_per_atom": 0.21, "mean_states_per_eV_per_atom_in_ranges_from_the_fermi_level": {"−1.5 to 0 eV": 0.49, "−0.3 to 0 eV": 0.29, "0 to 0.3 eV": 0.17, "0 to 1.5 eV": 0.44}, "shares_at_the_fermi_level_percent": {"Ge 4p": 39, "Ba 5d": 32, "Pt 5d": 18, "Ge 4s": 2, "the rest": 9}, "states_at_the_fermi_level_per_eV_per_atom_of_its_element": {"Ba 5d": 0.19, "Pt 5d": 0.11, "Ge 4s": 0.012, "Ge 4p": 0.24}}, "structure": {"cell": {"a": 6.791}, "sites": [["Ba", "4a", 0.1123, 0.1123, 0.1123], ["Pt", "4a", 0.8412, 0.8412, 0.8412], ["Ge", "4a", 0.4073, 0.4073, 0.4073]], "relaxed_in": "r²SCAN", "starting_structure": "a measured one from the Crystallography Open Database"}, "ground_state": {"method": "r²SCAN", "program": "our DFT code", "energy_above_hull_meV_per_atom": 0, "magnetic_order": "none"}, "notes_on_the_results": {"notes": ["Within 1.5 eV of the Fermi level the density of states, per eV and atom and averaged over about 0.1 eV, is highest (1.10) at +1.30 eV. Within 1.5 eV of the Fermi level it is lowest (0.15) at +0.30 eV."]}, "run_times": {"this_property": ["Our DFT code, r²SCAN single point with density of states, 2 runs (12 atoms, 6×6×6 k-mesh, 10×10×10 k-mesh for the density of states): 33 to 66 s each on 16 vCPUs.", "Of these, the runs added for the analysis of the shells used 8.8 vCPU-minutes.", "Of these, the runs added for the analysis of the Fermi level used 18 vCPU-minutes."]}}